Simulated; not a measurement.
{"formula": "La2Pt6InB", "space_group": "R-3m", "property": "relaxed structure and formation energy", "method": {"name": "r²SCAN", "program": "our DFT code", "known_error": "On alloys and other crystals with few anions or none in our tests, it missed measured formation enthalpies by 0.05 eV per atom and volumes by 1.5% on average. Its competing phases and elements may have used any of our builds. Put on one zero, their energies agreed within 0.13 meV per atom in nine of ten, but about one magnetic run in fifty ended in another state."}, "notes": ["A learned potential took the relaxation's first steps, and DFT finished it. No distortion of lower symmetry was looked for, except any that an order of spins or orbitals brings, so the crystal may be unstable against one.", "The values with spin–orbit coupling rest on a further run, with no atom moved. All the others leave it out. In our tests on six compounds, our DFT code and VASP differed by 0.01 eV per atom on average in the coupling's effect on the formation energy.", "The hull is built from a list of measured and predicted phases of these elements, in the same method. Most of those were relaxed by a learned potential and then loosely by DFT, which in a few left the potential's cell as it was.", "In our tests the cohesive energies of 22 transition metals missed by 0.4 eV per atom on average, and a compound carries its elements' errors in proportion.", "The states at the Fermi level are averaged over about 0.1 eV.", "A label such as La1 counts that element's sites, in the structure's order.", "Our list of phases has no other structure of this formula, so none was compared."], "structure": {"cell": {"a": 5.791, "c": 39.57}, "sites": [["La", "6c", 0, 0, 0.1098], ["La", "6c", 0, 0, 0.2792], ["Pt", "18h", 0.1552, 0.8448, 0.1968], ["Pt", "18h", 0.1619, 0.8381, 0.6359], ["In", "6c", 0, 0, 0.4191], ["B", "3a", 0, 0, 0], ["B", "3b", 0, 0, 0.5]], "relaxed_in": "r²SCAN", "before_relaxation": {"source": "a calculated one from the Alexandria database", "space_group": "R-3m", "cell": {"a": 5.819, "c": 40.018}, "sites": [["La", "6c", 0, 0, 0.1104], ["La", "6c", 0, 0, 0.2792], ["Pt", "18h", 0.1556, 0.8444, 0.1969], ["Pt", "18h", 0.1619, 0.8381, 0.636], ["In", "6c", 0, 0, 0.4189], ["B", "3a", 0, 0, 0], ["B", "3b", 0, 0, 0.5]]}}, "values": {"formation_energy_eV_per_atom": -0.945, "energy_above_hull_meV_per_atom": 28, "cohesive_energy_eV_per_atom": 6.0, "band_gap_eV": 0.0, "states_at_fermi_level_per_eV_per_atom": 0.21, "unenhanced_sommerfeld_coefficient_mJ_per_K2_per_mol_of_atoms": 0.49, "density_g_per_cm3": 13.65, "volume_Å3_per_atom": 19.15, "magnetic_order": "none", "formation_energy_with_spin_orbit_eV_per_atom": -0.908, "band_gap_with_spin_orbit_eV": 0.0, "states_at_fermi_level_with_spin_orbit_per_eV_per_atom": 0.2, "dimensions_of_bonding": 3, "is_polar": false, "nearest_neighbours_Å": {"Pt–B": 2.11, "Pt–In": 2.69, "La–Pt": 3.04}, "neighbours": {"La1": "12 Pt (6 at 3.08, 3 at 3.57 and 3 at 3.78 Å), 3 In at 3.48 Å and 3 La at 4.00 Å", "La2": "12 Pt (6 at 3.04, 3 at 3.61 and 3 at 3.73 Å), 3 In at 3.57 Å, 3 B at 3.97 Å and 3 La at 4.00 Å", "Pt1 and Pt2": "1 B at 2.11 to 2.15 Å, 1 In at 2.69 to 2.71 Å, 6 Pt at 2.70 to 3.09 Å and 4 La (2 at 3.04 to 3.08 and 2 at 3.57 to 3.78 Å)", "In": "6 Pt (3 at 2.69 and 3 at 2.71 Å), 1 B at 3.20 Å and 6 La (3 at 3.48 and 3 at 3.57 Å)", "B1": "6 Pt at 2.11 Å [BPt₆ octahedron]", "B2": "6 Pt at 2.15 Å [BPt₆ octahedron]"}, "lowest_mixture_of_other_formulas": [{"formula": "LaPt3B", "space_group": "P4mm", "share_of_atoms": 0.5, "formation_energy_eV_per_atom": -0.98, "structure_is_by_analogy": true}, {"formula": "La7Pt16", "space_group": "I-42m", "share_of_atoms": 0.256, "formation_energy_eV_per_atom": -1.148, "structure_is_by_analogy": true}, {"formula": "LaPt3In2", "space_group": "Pnma", "share_of_atoms": 0.133, "formation_energy_eV_per_atom": -0.899, "structure_is_by_analogy": true}, {"formula": "PtIn", "space_group": "P6_3/mmc", "share_of_atoms": 0.111, "formation_energy_eV_per_atom": -0.626, "structure_is_from": "OQMD"}], "energy_above_that_mixture_meV_per_atom": 28}, "notes_on_the_results": {"notes": ["The formation energy is relative to double hcp La, fcc Pt, tetragonal In and α-rhombohedral B.", "No lower state came from starting with parallel spins.", "It has no gap, as the valence and conduction bands overlap, by at least 0.35 eV.", "With spin–orbit coupling it has no gap, as the valence and conduction bands overlap by at least 0.25 eV. Without it there is none, as they overlap by at least 0.35 eV. The two overlaps come from different k-points, so a change in them needn't all be the coupling's."]}, "run_times": {"relaxation_and_ground_state": ["The learned potential PET-MAD, first guess at the structure, which DFT may not use (20 atoms): 13 s on 4 vCPUs (Intel Xeon).", "Our DFT code, r²SCAN single point, 2 runs (20 atoms): 20 s (100 k-points, light settings) and 32 s (32 k-points, spin-polarised) on 4 vCPUs (Intel Xeon).", "Our DFT code, r²SCAN single point, 3 runs (20 atoms): from 9 s (338 k-points) to 24 s (100 k-points, spin-polarised, light settings) on 16 vCPUs, summing to 43 s.", "Our DFT code, r²SCAN relaxation (20 atoms, 100 k-points, 6 steps): 13 s on 16 vCPUs (AMD EPYC).", "Our DFT code, r²SCAN single point with band energies, 3 runs (20 atoms, 121 k-points): from 9 s (bands at 23 k-points) to 1.8 min (bands at 270 k-points) on 16 vCPUs, summing to 2.1 min.", "Our DFT code, r²SCAN single point with density of states (20 atoms, 50 k-points, 400-point k-mesh for the density of states): 16 s on 16 vCPUs (Intel Xeon).", "Our DFT code, r²SCAN+SOC single point with density of states (20 atoms, 50 k-points, 400-point k-mesh for the density of states): 43 s on 16 vCPUs (Intel Xeon).", "Our DFT code, r²SCAN+SOC single point with band energies (20 atoms, 50 k-points, bands at 11 k-points): 18 s on 16 vCPUs (AMD EPYC).", "Together these used 74 vCPU-minutes."]}}